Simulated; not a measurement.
{"formula": "CaAlO(BO3)", "space_group": "Ccc2", "property": "spontaneous polarisation and its reversal", "method": {"name": "r²SCAN, by the Berry phase along a path from a relaxed non-polar structure, at 0 K", "program": "The DFT code, with our own scripts for that structure, the path, the branch and the barrier", "known_error": "In our tests on 22 ferroelectric phases, the polarisation at 0 K was typically 28% from the one measured at finite temperature and usually too high, by half or more in all five with barriers under 5 meV per atom. At worst it was 6.6 times the measured one in SrBi₂Ta₂O₉ and 3.5 times in Sn₂P₂S₆, or 1.9 and 2.3 times other published values, which we took up only after seeing those misses. No measurement tests the barrier or the field."}, "notes": ["The polarisation is the change from the reference, a non-polar structure halfway to the reversed crystal, on the one branch that the Berry phase follows over 6 points of a path from there to the crystal, which are interpolated and not relaxed. It is the charge that this route carries, and one that moves other atoms, or turns whole molecules, can give another size or the opposite sign.", "The reference was relaxed with its symmetry held, and is given with its own axes, origin and order of sites.", "The shifts of the crystal's sites run from the reference to the crystal, and are measured from the mean of the O atoms.", "The reference is the top of the path. Another route could be easier.", "The ideal field comes from the path's steepest slope of the energy against the polarisation, with the whole crystal turning over at once. Real crystals switch at far lower fields, by moving the walls between domains, if they don't break down first.", "The remaining notes are on the crystal's structure and ground state.", "The gap in r²SCAN is typically 20 to 30% too narrow, by our tests."], "values": {"spontaneous_polarisation_μC_per_cm2": 9.2, "switching_barrier_upper_bound_meV_per_atom": 2.2, "polar_well_depth_upper_bound_meV_per_atom": 2.2, "ideal_switching_field_upper_bound_MV_per_cm": 4.6, "its_components_along_the_axes_μC_per_cm2": {"c": -9.2}, "quanta_between_branches_μC_per_cm2": {"c": 25.5}, "shifts_along_the_polarisation_Å": {"Ca": 0.19, "Al": 0.06, "B": -0.01, "O1": 0.08, "O2": -0.18, "O3": 0.06, "O4": 0.04}, "reference_band_gap_eV": 5.19, "reference_energy_above_the_crystal_meV_per_atom": 2.2, "reference_structure": {"space_group": "Cccm", "cell": {"a": 8.27, "b": 15.329, "c": 5.744}, "sites": [["Ca", "8l", 0.143, 0.0931, 0], ["Al", "8h", 0, 0.2932, 0.25], ["B", "8l", 0.2369, 0.6109, 0], ["O", "8l", 0.0305, 0.2324, 0], ["O", "8l", 0.1317, 0.9421, 0], ["O", "16m", 0.1698, 0.3628, 0.2907]]}}, "structure": {"cell": {"a": 8.264, "b": 15.223, "c": 5.75}, "sites": [["Ca", "8d", 0.1425, 0.0931, 0], ["Al", "8d", 0.0136, 0.2942, 0.2713], ["B", "8d", 0.2368, 0.3901, 0.5343], ["O", "8d", 0.0317, 0.2334, 0.018], ["O", "8d", 0.1308, 0.058, 0.5635], ["O", "8d", 0.1508, 0.3674, 0.7316], ["O", "8d", 0.1882, 0.3613, 0.3169]], "relaxed_in": "r²SCAN", "starting_structure": "a measured one from the Crystallography Open Database"}, "ground_state": {"method": "r²SCAN", "program": "dft", "energy_above_hull_meV_per_atom": 10, "magnetic_order": "none"}, "notes_on_the_results": {"notes": ["The path has a gap at every point that was calculated."]}, "run_times": {"this_property": ["r²SCAN relaxation (28 atoms, 24 k-points, 7 steps): 18 s on 16 vCPUs (AMD EPYC).", "r²SCAN single point (28 atoms, 120 k-points): 7 s on 16 vCPUs (AMD EPYC).", "r²SCAN single point with band energies (28 atoms, 24 k-points, bands at 70 k-points): 12 s on 16 vCPUs (AMD EPYC).", "r²SCAN single point with band energies (28 atoms, 24 k-points, bands at 5 k-points): 8 s on 4 vCPUs (AMD EPYC).", "r²SCAN single point with Berry-phase polarisation, 6 runs (28 atoms, 45 k-points): 31 to 44 s each on 4 vCPUs (AMD EPYC), summing to 4.0 min.", "Together these used 27 vCPU-minutes."]}}